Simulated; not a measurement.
{"formula": "LiCaP3O9", "space_group": "P-1", "property": "pair of antisites", "of": {"defect": "Ca and Li on each other's sites", "charge": 0}, "method": {"name": "r²SCAN supercell, relaxed in a fixed cell", "program": "dft", "known_error": "It wasn't checked against measurement; in our tests larger cells changed it by up to 0.52 eV, and may change it by more where the two atoms aren't neighbours or leave their sites."}, "notes": ["Two nearby atoms of unlike elements, from among Ca and Li, were exchanged in a supercell of 112 atoms that repeats every 11.4 Å, and all atoms were relaxed in the fixed cell.", "Only the neutral defect was calculated, though in a crystal with a gap a charged one may cost less.", "The remaining notes are on the crystal's structure and ground state.", "The gap in r²SCAN is typically 20 to 30% too narrow, by our tests."], "structure": {"cell": {"a": 6.671, "b": 6.943, "c": 7.354, "alpha": 83.59, "beta": 81.11, "gamma": 81.9}, "sites": [["Li", "2i", 0.0332, 0.1662, 0.1743], ["Ca", "2i", 0.4831, 0.776, 0.8577], ["P", "2i", 0.0998, 0.6139, 0.212], ["P", "2i", 0.2821, 0.8443, 0.4482], ["P", "2i", 0.3495, 0.2924, 0.7705], ["O", "2i", 0.1382, 0.7602, 0.0498], ["O", "2i", 0.1376, 0.3628, 0.7031], ["O", "2i", 0.1652, 0.4028, 0.1917], ["O", "2i", 0.1829, 0.6691, 0.39], ["O", "2i", 0.2248, 0.8535, 0.6513], ["O", "2i", 0.2527, 0.022, 0.3174], ["O", "2i", 0.344, 0.1149, 0.9065], ["O", "2i", 0.4382, 0.4532, 0.8353], ["O", "2i", 0.4769, 0.2378, 0.5752]], "relaxed_in": "r²SCAN", "starting_structure": "a measured one from the Crystallography Open Database"}, "values": {"energy_to_exchange_two_nearby_atoms_eV": 0.84}, "ground_state": {"method": "r²SCAN", "program": "dft", "energy_above_hull_meV_per_atom": 0, "magnetic_order": "none"}, "notes_on_the_results": {"notes": ["The cheapest pair is Ca–Li (3.28 Å), whose exchange takes 0.84 eV.", "The mean distance to the atoms that were nearest to each site goes from 2.46 to 2.61 Å with Li on Ca's site (7 O, which end at 1.97 to 3.42 Å) and from 2.03 to 2.26 Å with Ca on Li's site (4 O, which end at 2.18 to 2.33 Å). Those atoms are each site's nearest before the swap, and needn't be so afterwards. The distances that shorten by 0.4 Å or more, to under 3.6 Å, are 2 Li–O from 2.48 to 1.97 Å, 1 Ca–O from 3.02 to 2.46 Å, 1 Li–Li from 3.45 to 2.75 Å, 1 Li–P from 3.56 to 3.08 Å, 1 Li–P from 3.74 to 3.32 Å and 1 Li–O from 3.97 to 3.53 Å. One Li atom moves by 0.8 Å.", "The crystal's gap in r²SCAN is 6.56 eV, and the swap leaves no level deep in it, and no free electrons or holes.", "A learned potential (PET-OMat) gave DFT its first guesses, and found no other low minimum by pushing the atoms around this pair, leaving aside any in which it goes back. Also relaxed: Ca–Li (3.45 Å), 0.20 eV higher."]}, "run_times": {"this_property": ["The learned potential PET-OMat, relaxations of a supercell with an antisite pair (112 atoms, 2 defect positions): 3.3 min on 16 vCPUs (AMD EPYC).", "r²SCAN relaxation in a fixed cell, 3 runs (112 atoms, 8 k-points): from 50 s (7 steps) to 64 s (10 steps) on 16 vCPUs (AMD EPYC), summing to 2.8 min.", "r²SCAN single point, 7 runs: from 7 s (28 atoms, 32 k-points) to 72 s (112 atoms, 8 k-points, spin-polarised) on 16 vCPUs, summing to 5.2 min.", "Together these used 3.0 vCPU-hours.", "Its runs, timed or not, include those on the perfect crystal."]}}